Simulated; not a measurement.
{"formula": "MgMnPt4Al2", "space_group": "R-3m", "property": "electric field gradients and quadrupole couplings", "method": {"name": "r²SCAN", "program": "dft", "known_error": "These runs use the DFT code's usual PAW data, as the ground state did."}, "notes": ["The gradients are for atoms at rest. Vzz is the tensor's principal value of largest size. A coupling is the size of eQVzz/h, for the isotope's tabulated quadrupole moment Q (Stone, IAEA, INDC(NDS)-0833, 2021). A site's number counts its element's sites in the structure's order.", "Spin–orbit coupling is left out, which can move the gradients at and beside Pt. In our tests it moved some heavy elements' by next to nothing, and Bi's in Bi₂Se₃ by over half.", "The gradients are those of the magnetic state, whose order, uneven filling of the orbitals or slight distortion can give a site a gradient or an asymmetry that the structure's symmetry forbids. Where it makes a site's atoms differ, the largest is given. An NQR line leaves out the hyperfine field of that order, which would split it.", "The remaining notes are on the crystal's structure and ground state.", "r²SCAN can give a metal moments that are too large, or that the real one lacks, and can choose the wrong order."], "caution": "Some of these results are doubtful; see the notes after them.", "structure": {"cell": {"a": 4.367, "c": 21.423}, "sites": [["Mg", "3a", 0, 0, 0], ["Mn", "3b", 0, 0, 0.5], ["Pt", "6c", 0, 0, 0.1258], ["Pt", "6c", 0, 0, 0.376], ["Al", "6c", 0, 0, 0.25]], "relaxed_in": "r²SCAN", "starting_structure": "a calculated one from the Alexandria database"}, "values": {"sites": {"Mg": {"Vzz_1e21_V_per_m2": 0.08, "asymmetry": 0.0, "isotope": "25Mg", "quadrupole_coupling_size_MHz": 0.405, "highest_NQR_line_MHz": 0.121}, "Mn": {"Vzz_1e21_V_per_m2": -0.07, "asymmetry": 0.0, "isotope": "55Mn", "quadrupole_coupling_size_MHz": 0.52, "highest_NQR_line_MHz": 0.156}, "Pt1": {"Vzz_1e21_V_per_m2": 3.57, "asymmetry": 0.0, "Vzz_axis": "along c (along its bonds to Al and Mg)"}, "Pt2": {"Vzz_1e21_V_per_m2": -3.65, "asymmetry": 0.0, "Vzz_axis": "along c (along its bonds to Al and Mn)"}, "Al": {"Vzz_1e21_V_per_m2": 0.05, "asymmetry": 0.0, "isotope": "27Al", "quadrupole_coupling_size_MHz": 0.185, "highest_NQR_line_MHz": 0.055}}}, "ground_state": {"method": "r²SCAN", "program": "dft", "energy_above_hull_meV_per_atom": 66, "magnetic_order": "ferromagnetic"}, "notes_on_the_results": {"notes": ["By Löwdin's projections in the DFT code, Pt1's d orbitals hold 9.15 electrons, and dxy + dx²−y² − (dxz + dyz)/2 − dz² is −0.03, with z along the axis of Vzz; Pt2's d orbitals hold 9.22 electrons, and dxy + dx²−y² − (dxz + dyz)/2 − dz² is +0.03, with z along the axis of Vzz. These counts move charge from anions to cations, so they compare only between sites with like neighbours, and to about 0.03 electron. A positive imbalance makes Vzz more positive, but uneven p orbitals, which aren't counted, often outweigh it.", "The gradient at Pt1 and Pt2 is what is left of large parts that cancel.", "At Mg, Mn and Al, a coarser mesh of k-points may change the gradient by up to a quarter, or by 0.04 × 10²¹ V/m² where it is small.", "We haven't compared a gradient at Pt1 and Pt2 with measurement, so the known error doesn't cover it."]}, "run_times": {"this_property": ["r²SCAN single point with electric field gradients (8 atoms, 4,000 k-points, spin-polarised): 2.4 min on 16 vCPUs (Intel Xeon).", "r²SCAN single point with electric field gradients on a coarser k-mesh as a check (8 atoms, 1,728 k-points, spin-polarised): 2.4 min on 4 vCPUs (Intel Xeon).", "r²SCAN single point (8 atoms, 864 k-points, spin-polarised): 26 s on 16 vCPUs (AMD EPYC).", "Together these used 55 vCPU-minutes."]}}